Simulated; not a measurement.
{"formula": "PtAu2F8", "space_group": "P-1", "property": "lattice thermal conductivity", "of": {"temperature_K": 600}, "method": {"name": "the phonons' Boltzmann equation with three-phonon, four-phonon and isotope scattering, and wave-like tunnelling between branches, on forces from r²SCAN+rVV10", "program": "The DFT code, phono3py 4.13 and FourPhonon 1.3, with our own scripts for the force constants", "known_error": "In our tests near 300 K, some in PBEsol, crystals that were too anharmonic for this method or had imaginary modes came out at 0.3 to 4 times the measured value."}, "notes": ["The crystal is taken as perfectly ordered, and any mixing of its elements on one kind of site, as in a solid solution, would usually lower the conductivity, and greatly if their masses differ widely.", "An element's sites are numbered in the order in which the structure lists them.", "Wavevectors q are in the reciprocal axes of the conventional cell.", "The values leave out spin–orbit coupling."], "caution": "Some of these results are doubtful; see the notes after them.", "values": {"conductivity_W_per_m_K": null}, "structure": {"cell": {"a": 5.386, "b": 5.648, "c": 6.161, "alpha": 82.35, "beta": 76.6, "gamma": 56.22}, "sites": [["Pt", "1a", 0, 0, 0], ["Au", "2i", 0.2531, 0.5163, 0.5904], ["F", "2i", 0.1634, 0.93, 0.2663], ["F", "2i", 0.2153, 0.4015, 0.32], ["F", "2i", 0.2862, 0.614, 0.8807], ["F", "2i", 0.2661, 0.1193, 0.8391]], "relaxed_in": "r²SCAN+rVV10", "starting_structure": "a calculated one from the Alexandria database"}, "ground_state": {"method": "r²SCAN+rVV10", "program": "dft", "energy_above_hull_meV_per_atom": 46, "magnetic_order": "none"}, "notes_on_the_results": {"notes": ["The conductivity isn't settled, since at 600 K the calculated widths of its phonons are on average 11.3% of their frequencies, and we trust this perturbation theory only up to 8%. Without four-phonon scattering, whose calculated rates are unsure once they are so high, the mean width would be 4.7%. The fitted force constants give no imaginary phonon.", "Much of the heat would pass by tunnelling between modes, which this method overestimates in a crystal of weakly bound layers, chains or molecules. The solution itself came to 0.95 W/(m K), as a mean over directions. That and the figures below may be far off, and count as no values. In our tests, crystals that were too anharmonic mostly came out at 0.4 to 0.9 times their measured conductivities, but CuI at 4 times. The force constants were fitted to the forces in 142 randomly displaced supercells, without the long-range forces of Born charges, for which the crystal's gap in r²SCAN+rVV10 is too narrow.", "By direction, the solution came to 1.09 W/(m K) along a, 1.01 along b and 1.05 along c, and its principal values are 0.58, 0.94 and 1.33. The lowest lies 33° from the normal to a and c. The lowest isn't settled, since much of it is tunnelling between modes, which this method overestimates across weakly bound layers or chains.", "The heat capacity is 2.86 MJ/(m³ K). In displacements as large as classical thermal motion's, the cubic forces are 24% of the harmonic ones. The strongest bonds set that figure, which says little of a loosely held atom. Over all the modes, most of which carry little heat, the phonons' widths are on average 11.3% of their frequencies, and would be 4.7% without four-phonon scattering. Four-phonon collisions make 34% of the scattering of those that carry the heat.", "Half of the heat is carried by phonons below 38 cm⁻¹, and nine tenths below 141, in a spectrum that reaches 589 and whose widest gap runs from 334 to 402. Half is carried by free paths of over 4.2 nm, in modes that hold 1.4% of the heat capacity. Half is carried by phonons that are faster than 1.7 km/s, and half by those that live longer than 2.5 ps. These medians follow whichever modes still carry the heat, so more scattering can raise them.", "By frequency, in steps of 25 cm⁻¹ from zero, the shares of the heat are 27, 39, 9, 7, 6, 2, 2, 2 and 1%, with 4% above 225. By branch, counted from the lowest at each wavevector, the first 6 carry 21, 33, 18, 3, 1 and 1%, and the other 27 together 23%.", "These are the 8 modes with the largest shares of the heat on this mesh of 891 wavevectors, each with its number of equivalent wavevectors, its frequency, speed and lifetime, and their joint share: branch 2 at q = (0, 1/11, 0), ×2, 12 cm⁻¹, 1.9 km/s, 35 ps, 2.3%; branch 2 at q = (1/9, 1/9, 0), ×2, 13 cm⁻¹, 2.0 km/s, 23 ps, 1.9%; branch 3 at q = (0, 1/11, 0), ×2, 17 cm⁻¹, 2.7 km/s, 14 ps, 1.7%; branch 2 at q = (1/9, 2/99, 0), ×2, 13 cm⁻¹, 1.9 km/s, 21 ps, 1.5%; branch 3 at q = (1/9, 1/9, 0), ×2, 27 cm⁻¹, 3.5 km/s, 6.3 ps, 1.5%; branch 2 at q = (0, 0, 1/9), ×2, 11 cm⁻¹, 2.0 km/s, 20 ps, 1.4%; branch 1 at q = (0, 1/11, 0), ×2, 10 cm⁻¹, 1.8 km/s, 23 ps, 1.3%; branch 3 at q = (1/9, 1/9, 1/9), ×2, 29 cm⁻¹, 3.3 km/s, 5.7 ps, 1.1%. The modes nearest Γ also stand for the longer waves that the mesh misses, so their shares, and those of the lowest frequencies, depend on the mesh. The four-phonon rates are sampled at random, so the lifetime and share of a mode that is scattered mostly that way can be far off.", "It would be 48% higher without four-phonon scattering, the same with one isotope of each element, and 1% lower by relaxation times, which treat every collision as resisting the flow. Tunnelling between modes gives 35% of it, or 0.33 W/(m K), which is left out of the shares of the heat above. Our own correction for the longest sound waves, which phono3py's mesh samples poorly, gives 7% of the conductivity. In grains of 100 nm, whose walls scatter every phonon, it is 0.89 W/(m K), or 94% as much. That includes 0.33 W/(m K) of tunnelling, which was calculated again with the walls' scattering added to the modes' widths. Of the heat in those grains, tunnelling aside, half is carried below 40 cm⁻¹ and nine tenths below 152, and the lowest three branches carry 70%. Tunnelling isn't calculated again for the mean values without four-phonon scattering and with one isotope of each element, but is held at 0.33 W/(m K).", "By the fitted force constants, the lowest optical mode at Γ is 61 cm⁻¹, with 68% of its kinetic energy on F (41% on F4 and 15% on F1) and 32% on Au; and the lowest mode of the waves that double the cell, at q = (1/2, 0, 0), is 34 cm⁻¹, with 67% of its kinetic energy on Au, 17% on F and 16% on Pt. Under 40 cm⁻¹ the fit can be off by tens of cm⁻¹, and can hide a weak instability. A mode can be low because its atoms are heavy, so these shares needn't show which atom is held most loosely.", "At 600 K its phonons are strongly damped. Heat then also shifts their frequencies, which is left out, and can change the value by a third or more.", "A separate calculation of its harmonic spectrum, by frozen waves, found no imaginary mode at its own wavevectors.", "The remaining notes are on the crystal's structure and ground state.", "In r²SCAN+rVV10, a gap as narrow as this crystal's is often half the real one, or less."]}, "run_times": {"this_property": ["Drawing of randomly displaced supercells: 4 s on 4 vCPUs (Intel Xeon).", "r²SCAN+rVV10 single point, 146 runs: from 9 s (33 atoms, 36 k-points) to 1.9 min (55 atoms, 36 k-points) on 16 vCPUs, summing to 66 min.", "phono3py and FourPhonon, phonon Boltzmann transport with three-phonon scattering and randomly sampled four-phonon processes, after a fit of force constants to given forces (11 atoms, 891 three-phonon q-points): 8.0 min on 16 vCPUs (AMD EPYC).", "Together these used 20 vCPU-hours."]}}